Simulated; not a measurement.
{"formula": "Sc4RuIr3", "space_group": "I4/mmm", "property": "relaxed structure and formation energy", "method": {"name": "r²SCAN", "program": "our DFT code", "known_error": "On alloys and other crystals with few anions or none in our tests, it missed measured formation enthalpies by 0.05 eV per atom and volumes by 1.5% on average. Its competing phases and elements may have used any of our builds. Put on one zero, their energies agreed within 0.13 meV per atom in nine of ten, but about one magnetic run in fifty ended in another state."}, "notes": ["A learned potential took the relaxation's first steps, and DFT finished it. No distortion of lower symmetry was looked for, except any that an order of spins or orbitals brings, so the crystal may be unstable against one.", "The values with spin–orbit coupling rest on a further run, with no atom moved. All the others leave it out. In our tests on six compounds, our DFT code and VASP differed by 0.01 eV per atom on average in the coupling's effect on the formation energy.", "The hull is built from a list of measured and predicted phases of these elements, in the same method. Most of those were relaxed by a learned potential and then loosely by DFT, which in a few left the potential's cell as it was.", "In our tests the cohesive energies of 22 transition metals missed by 0.4 eV per atom on average, and a compound carries its elements' errors in proportion.", "The states at the Fermi level are averaged over about 0.1 eV.", "A label such as Ir1 counts that element's sites, in the structure's order.", "The formation energy is relative to hcp Sc (ferromagnetic in r²SCAN, unlike the real metal; the moments lower that metal by about 40 meV per Sc atom), hcp Ru and fcc Ir.", "Our list of phases has no other structure of this formula, so none was compared."], "values": {"formation_energy_eV_per_atom": -1.023, "energy_above_hull_meV_per_atom": 1, "cohesive_energy_eV_per_atom": 6.5, "band_gap_eV": 0.0, "states_at_fermi_level_per_eV_per_atom": 0.29, "unenhanced_sommerfeld_coefficient_mJ_per_K2_per_mol_of_atoms": 0.68, "density_g_per_cm3": 10.82, "volume_Å3_per_atom": 16.45, "magnetic_order": "none", "formation_energy_with_spin_orbit_eV_per_atom": -1.009, "band_gap_with_spin_orbit_eV": 0.0, "states_at_fermi_level_with_spin_orbit_per_eV_per_atom": 0.3, "dimensions_of_bonding": 3, "is_polar": false, "nearest_neighbours_Å": {"Sc–Ir": 2.77, "Sc–Ru": 2.77}, "neighbours": {"Sc": "2 Ru at 2.77 Å, 6 Ir (2 at 2.77, 2 at 2.78 and 2 at 2.79 Å) and 6 Sc (1 at 3.18, 4 at 3.20 and 1 at 3.24 Å)", "Ru": "8 Sc at 2.77 Å and 6 Ir at 3.20 Å", "Ir1": "8 Sc at 2.77 Å, 4 Ru at 3.20 Å and 2 Ir at 3.21 Å", "Ir2": "8 Sc (4 at 2.78 and 4 at 2.79 Å), 5 Ir (4 at 3.20 and 1 at 3.21 Å) and 1 Ru at 3.20 Å"}, "lowest_mixture_of_other_formulas": [{"formula": "Sc3RuIr2", "space_group": "P-3m1", "share_of_atoms": 0.5, "formation_energy_eV_per_atom": -0.985, "structure_is_from": "Alexandria"}, {"formula": "Sc6RuIr5", "space_group": "Cmmm", "share_of_atoms": 0.5, "formation_energy_eV_per_atom": -1.063, "structure_is_from": "Alexandria"}], "energy_above_that_mixture_meV_per_atom": 1}, "structure": {"cell": {"a": 4.528, "c": 12.836}, "sites": [["Sc", "8g", 0, 0.5, 0.1238], ["Ru", "2a", 0, 0, 0], ["Ir", "2b", 0, 0, 0.5], ["Ir", "4e", 0, 0, 0.2497]], "relaxed_in": "r²SCAN", "before_relaxation": {"source": "a calculated one from the Alexandria database", "space_group": "I4/mmm", "cell": {"a": 4.549, "c": 12.91}, "sites": [["Sc", "8g", 0, 0.5, 0.1237], ["Ru", "2a", 0, 0, 0], ["Ir", "2b", 0, 0, 0.5], ["Ir", "4e", 0, 0, 0.2497]]}}, "notes_on_the_results": {"notes": ["The relaxed crystal is itself among the listed phases, one from Alexandria.", "No lower state came from starting with parallel spins."]}, "run_times": {"relaxation_and_ground_state": ["The learned potential PET-MAD, first guess at the structure, which DFT may not use (8 atoms): 14 s on 4 vCPUs (AMD EPYC).", "Our DFT code, r²SCAN single point, 5 runs (8 atoms): from 5 s (243 k-points, light settings) to 15 s (800 k-points) on 4 vCPUs (AMD EPYC), summing to 47 s.", "Our DFT code, r²SCAN relaxation (8 atoms, 256 k-points, 4 steps): 13 s on 4 vCPUs (AMD EPYC).", "Our DFT code, r²SCAN relaxation (8 atoms, 800 k-points, 4 steps): 9 s on 16 vCPUs (AMD EPYC).", "Our DFT code, r²SCAN single point with band energies (8 atoms, 400 k-points, bands at 153 k-points): 17 s on 4 vCPUs (AMD EPYC).", "Our DFT code, r²SCAN single point with density of states (8 atoms, 147 k-points, 1,176-point k-mesh for the density of states): 14 s on 4 vCPUs (AMD EPYC).", "Our DFT code, r²SCAN+SOC single point with density of states (8 atoms, 147 k-points, 1,176-point k-mesh for the density of states): 15 s on 16 vCPUs (AMD EPYC).", "Together these used 13 vCPU-minutes."]}}